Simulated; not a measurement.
{"formula": "BiCuS", "space_group": "P1", "property": "electronic permittivity and Born charges", "method": {"name": "HSE06 perturbation theory, with the ions held, on the structure from r²SCAN", "program": "dft", "known_error": "In our tests of HSE06 on 19 crystals without moments, the electronic permittivity was typically 2% from the measured one, and at worst 35% too low."}, "notes": ["HSE06, or a U, can also open a gap in a crystal that is really a metal, and an insulator's response then doesn't apply to it.", "The indices and the reflectance, at normal incidence, hold well below the gap and above the vibrations, and the polarisability is by Clausius and Mossotti's relation. A single permittivity is a mean over directions, and the single index and the reflectance follow from the mean electronic permittivity. The principal indices are listed lowest first, and the birefringence is their spread.", "Tensors have x along a and y in the plane of a and b, and a Born tensor is that of the atom at its site's listed position, with a row for each direction of the field. An element's sites are numbered in the structure's order.", "The structure's stability wasn't tested in HSE06.", "The remaining notes are on the crystal's structure and ground state.", "r²SCAN puts Cu's and Ag's filled d levels too high, so such a compound's gap is typically 0.6 to 1.1 eV too narrow, and can close."], "caution": "Some of these results are doubtful; see the notes after them.", "values": {"electronic_permittivity": 14.8, "refractive_index": 3.85, "principal_refractive_indices": [3.434, 3.739, 4.324], "birefringence": 0.889, "reflectance_below_the_gap": 0.345, "electronic_polarisability_Å3_per_formula_unit": 14.1, "electronic_permittivity_tensor": [[14.5, 1.4, 0.5], [1.4, 17.9, 1.3], [0.5, 1.3, 12.1]], "born_charges_e": [{"site": "Bi1", "mean": 1.46, "tensor": [[0.41, 0.29, 0.07], [0.32, 3.31, 0.56], [0.11, 0.7, 0.67]]}, {"site": "Bi2", "mean": 1.93, "tensor": [[0.62, 0.62, 0.13], [0.16, 4.79, -0.55], [0, -0.29, 0.39]]}, {"site": "Cu1", "mean": 0.9, "tensor": [[0.98, -0.12, 0.07], [0.07, 0.39, 0.24], [0.09, 0.31, 1.32]]}, {"site": "Cu2", "mean": 0.51, "tensor": [[1.14, 0.04, -0.03], [0.36, -0.52, -0.04], [-0.02, -0.33, 0.91]]}, {"site": "S1", "mean": -2.62, "tensor": [[-1.69, -0.71, -0.02], [-0.58, -4.51, 0.22], [-0.08, -0.08, -1.65]]}, {"site": "S2", "mean": -2.19, "tensor": [[-1.47, -0.12, -0.23], [-0.33, -3.45, -0.43], [-0.11, -0.32, -1.64]]}]}, "structure": {"cell": {"a": 4.073, "b": 5.818, "c": 6.306, "alpha": 82.97, "beta": 90.94, "gamma": 75.44}, "sites": [["Bi", "1a", 0, 0, 0], ["Bi", "1a", 0.4643, 0.0739, 0.6378], ["Cu", "1a", 0.3415, 0.5034, 0.2399], ["Cu", "1a", 0.8415, 0.5571, 0.7439], ["S", "1a", 0.3313, 0.5657, 0.5884], ["S", "1a", 0.86, 0.4411, 0.1035]], "relaxed_in": "r²SCAN", "starting_structure": "a calculated one from the Alexandria database"}, "ground_state": {"method": "r²SCAN", "program": "dft", "energy_above_hull_meV_per_atom": 75, "magnetic_order": "none"}, "notes_on_the_results": {"notes": ["The crystal has no gap in r²SCAN, and a separate run found one of 0.13 eV in HSE06. Band gap in HSE06, with spin–orbit coupling: none, or under 0.05 eV, against 0.13 eV without it.", "Where the gap without exact exchange is narrow or closed, as it is here, HSE06's electronic permittivity can be far off. In our test on PbS, as HSE06 relaxed it, it was 24% too low.", "The remaining notes are on the crystal's structure and ground state.", "Spin–orbit coupling takes the ground state's density of states at the Fermi level from 0.09 to 0.19 per eV per atom."]}, "run_times": {"this_property": ["HSE06 single point (6 atoms, 60 k-points): 18 s on 16 vCPUs (Intel Xeon).", "HSE06 DFPT permittivity and Born charges with their ground state (6 atoms, 60 k-points, 1,680-point non-uniform k-mesh for the field's response in a reduced basis, 12-point k-mesh for the exact exchange in that response): 12 min on 32 vCPUs (AMD EPYC).", "Together these used 6.4 vCPU-hours."]}}